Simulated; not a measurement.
{"formula": "Hf3Pd4P3", "space_group": "Pnma", "property": "surface energy and work function", "of": {"face": "(1 0 0)", "termination": "HfP, with Hf at 0.26 Å beneath it as cut"}, "method": {"name": "r²SCAN on a slab", "program": "dft", "known_error": "In our r²SCAN tests, work functions were 0.2 eV too low on average and up to 0.7 (37 faces of 16 crystals), and five elements' mean surface energies within 21% of measurement; compounds' are untested."}, "notes": ["The surface stress is rough: in our test on one face of a metal, it went from 0.8 to 1.9 N/m with the mesh and the thickness.", "The cut breaks 15.9 Hf–Hf (3.27 to 3.44 Å), 15.9 Hf–P (2.71 to 2.78 Å), 15.9 Hf–Pd (2.90 to 3.12 Å) and 5.3 Pd–P (2.46 Å) bonds per nm², for the two new faces together.", "The slab is bare and stoichiometric. A learned potential (PET-OMat) chose its cut and starting positions, from which r²SCAN relaxed it. A reconstruction may have been missed, and no other thickness was tried.", "The values leave out spin–orbit coupling."], "values": {"surface_energy_J_per_m2": 1.88, "work_function_eV": 3.91, "tensile_surface_stress_averaged_over_directions_N_per_m": 2.7, "outer_atoms_move_out_from_slab_middle_A": {"Hf": -0.19, "P": 0.13}}, "structure": {"cell": {"a": 16.397, "b": 3.785, "c": 10.002}, "sites": [["Hf", "4c", 0.0479, 0.25, 0.1179], ["Hf", "4c", 0.2395, 0.25, 0.9779], ["Hf", "4c", 0.4389, 0.25, 0.0878], ["Pd", "4c", 0.0805, 0.25, 0.8181], ["Pd", "4c", 0.1285, 0.25, 0.3821], ["Pd", "4c", 0.2939, 0.25, 0.2682], ["Pd", "4c", 0.3244, 0.25, 0.6896], ["P", "4c", 0.1769, 0.25, 0.6094], ["P", "4c", 0.3861, 0.25, 0.4663], ["P", "4c", 0.4567, 0.25, 0.8205]], "relaxed_in": "r²SCAN", "starting_structure": "a measured one from the Crystallography Open Database", "slab": {"atoms": 40, "thickness_A": 16.4, "surface_cell": {"a": 3.78, "b": 10.0, "gamma": 90.0}}}, "ground_state": {"method": "r²SCAN", "program": "dft", "energy_above_hull_meV_per_atom": 26, "magnetic_order": "none"}, "run_times": {"this_property": ["The learned potential PET-OMat, first guess at the structure, which DFT may not use (40 atoms): 9 s on 4 vCPUs (Intel Xeon).", "The learned potential PET-OMat, screening and relaxations of candidate slabs, 5 runs: from 57 s (at most 112 atoms, 1 face) to 3.3 min (at most 121 atoms, 9 faces) on 16 vCPUs (AMD EPYC), summing to 9.3 min.", "r²SCAN relaxation in a fixed cell, 5 runs (cell with vacuum, 6 steps): from 1.8 min (40 atoms, 40 k-points) to 10 min (80 atoms, 20 k-points) on 16 vCPUs (Intel Xeon), summing to 30 min.", "r²SCAN single point, 8 runs: from 93 s (40 atoms, 90 k-points, cell with vacuum) to 6.6 min (80 atoms, 45 k-points, cell with vacuum) on 16 vCPUs (Intel Xeon), summing to 28 min.", "Together these used 18 vCPU-hours.", "These runs were for 5 cuts of its faces together."]}}